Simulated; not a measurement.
{"material": "amorphous As₄₂Sb₆Se₅₂", "nominal_atomic_percent": {"As": 42.0, "Sb": 6.0, "Se": 52.0}, "how_its_cells_were_made": "A learned potential (a NEP) cooled 6 melts of about 100 atoms (starting temperature 1200 K) at 0.7 K/ps, under 0.3 GPa, and another, PET-MAD, annealed them. VASP, in r²SCAN+rVV10 without spin, then relaxed each glass's atoms and volume at 0 K. The melts were cooled under a load, which was chosen to bring six trial glasses near their measured densities. So fast a quench leaves more disorder than a real glass has, and the composition may really crystallise or unmix.", "cell": "Number 1 of 6. One cell's values scatter about the glass's.", "atoms_in_the_cell": {"As": 42, "Sb": 6, "Se": 52}, "structure": {"method": "A learned potential's quench, last relaxed in r²SCAN+rVV10 by our DFT code.", "cubic_cell_side_angstrom": 14.389, "positions_angstrom": {"As": [[8.56, 4.01, 12.42], [6.33, 5.94, 7.86], [12.54, 8.08, 4.21], [3.75, 14.19, 11.64], [9.64, 9.74, 9.09], [5.39, 12.43, 7.96], [5.13, 7.17, 5.94], [8.12, 11.76, 2.26], [13.74, 10.29, 4.01], [9.24, 2.2, 9.25], [0.05, 12.03, 10.65], [10.93, 11.23, 0.48], [14.28, 0.95, 9.87], [2.48, 13.59, 5.83], [8.09, 13.55, 0.46], [1.49, 5.63, 2.1], [0.4, 4.35, 10.68], [10.71, 5.75, 5.04], [8.68, 13.67, 3.76], [1.73, 7.8, 5.33], [13.96, 9.31, 0.49], [10.24, 0.01, 6.02], [10.97, 11.42, 10.41], [1.26, 2.2, 2.16], [2.66, 1.95, 8.05], [5.06, 8.5, 0.8], [9.51, 9.26, 5.17], [7.54, 3.78, 10.17], [6.61, 7.03, 2.18], [10.35, 2.25, 12.53], [5.74, 2.12, 10.52], [13.44, 13.41, 6.31], [9.02, 13.31, 7.89], [4.21, 10.97, 12.37], [0.43, 4.33, 5.49], [0.03, 0.77, 4.74], [13.34, 4.21, 12.69], [0.29, 13.41, 2.96], [9.52, 2.66, 4.63], [8.57, 6.97, 5.38], [11.83, 9.45, 11.72], [13.3, 2.92, 1.92]], "Sb": [[6.07, 14.26, 4.1], [0.36, 7.73, 11.49], [5.65, 9.82, 8.81], [7.48, 7.82, 12.86], [7.02, 3.25, 2.28], [4.83, 3.35, 12.73]], "Se": [[1.05, 9.84, 2.31], [12.15, 0.58, 7.58], [10.48, 8.77, 3.01], [3.41, 10.19, 10.19], [10.43, 9.18, 13.68], [7.13, 2.52, 13.64], [5.81, 11.85, 2.79], [2.43, 4.71, 4.18], [10.61, 7.9, 10.34], [8.54, 6.89, 7.77], [12.43, 1.74, 3.83], [7.65, 0.91, 7.99], [2.65, 13.15, 3.48], [2.1, 5.77, 11.56], [11.77, 3.43, 10.98], [3.91, 1.12, 6.14], [3.77, 1.16, 13.6], [1.81, 4.16, 7.5], [4.94, 7.22, 13.17], [0.47, 0.29, 0.92], [7.09, 2.74, 4.93], [6.18, 9.24, 6.14], [9.83, 12.76, 13.37], [11.64, 8.9, 6.3], [7.7, 10.49, 10.33], [7.36, 12.2, 6.55], [6.83, 9.9, 14.31], [1.85, 3.85, 0.5], [12.88, 6.55, 12.94], [5.47, 7.23, 9.62], [13.22, 11.53, 14.09], [11.52, 12.65, 5.01], [5.5, 1.18, 1.95], [3.95, 11.69, 6.22], [1.34, 13.51, 9.2], [5.15, 5.1, 2.1], [13.55, 5.27, 2.62], [9.41, 0.64, 11.06], [3.15, 7.6, 7.24], [9.91, 4.56, 3.09], [1.41, 2.27, 11.31], [13.27, 13.94, 11.57], [0.81, 9.99, 5.87], [9.45, 0.59, 1.92], [1.5, 9.01, 13.48], [5.73, 12.79, 11.82], [12.85, 11.17, 8.95], [8.26, 6.45, 0.56], [4.44, 3.34, 8.87], [10.32, 3.89, 6.55], [14.28, 6.59, 6.32], [2.42, 12.54, 12.84]]}}, "density": {"method": "The volume that VASP's r²SCAN+rVV10 gave after the learned potential's quench.", "known_error": "It was about 4% under the measured density in 32 chalcogenide glasses and films.", "g_per_cm3": 4.45}, "thermal_conductivity": {"method": "Calculated by the harmonic theory of Allen and Feldman, in r²SCAN+rVV10 without spin, by our plane-wave PAW DFT code. That relaxed the cell's atoms again at its volume, to 0.003 eV/Å, and found its force constants by perturbation theory, at 300 eV and Γ. They were interpolated to 4×4×4 wavevectors, with the long-ranged forces of the Born charges. A mode's diffusivity sums its couplings to the others by the heat flux, and we gave that sum's delta function a Gaussian's standard deviation of 0.38 meV, which is four spacings of the lower half of the modes. The modes have Bose–Einstein statistics, and the structure is frozen at every temperature. Anharmonicity, the long free paths of sound waves, any electrons' heat and a film's interfaces are left out.", "known_error": "It usually reads low, and it failed its check on changes. For about 35 chalcogenide glasses and films at room temperature, it gave a median of about 0.75 of the measured value, and 0.6 to 1.15 for eight in ten. Most bulk selenides read about 0.7, as did Ge₂Sb₂Te₅, the best-measured film, while one laboratory's films and two Te-rich glasses mostly read high. It followed the changes among bulk Ge–Ga–Se glasses, but among like tellurides it did worse than assuming none. Other temperatures are unchecked, and many such glasses soften or crystallise below 600 K.", "at_300_k_w_per_m_k": 0.133, "along_x_y_and_z_at_300_k_w_per_m_k": [0.149, 0.135, 0.113], "by_temperature_w_per_m_k": {"100 K": 0.12, "150 K": 0.127, "200 K": 0.13, "250 K": 0.132, "300 K": 0.133, "400 K": 0.133, "500 K": 0.134, "600 K": 0.134}}, "dielectric_response": {"method": "Perturbation theory in r²SCAN+rVV10 by our DFT code, on one shifted k-point, with the ions' part from the harmonic modes at Γ. One soft mode can dominate that part in a cell.", "known_error": "These weren't checked against measurements, and defect levels in a quenched cell's gap can inflate them. In 99 chalcogenide cells the electronic constant was a median 6% above that of a method in VASP, and the static one 9%.", "electronic_dielectric_constant": 8.94, "static_dielectric_constant": 12.2, "mean_born_charges_e": {"As": 1.14, "Sb": 2.7, "Se": -1.24}}, "run_times": ["r²SCAN+rVV10 relaxation, perturbation theory with a field and Allen–Feldman sums in our DFT code (100 atoms): 1,113 s on 16 vCPUs (AMD EPYC)."]}